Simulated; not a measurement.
{"series": "elimination from an adsorbed fragment, as the reaction changes (crystal: GaSb; face: (110); cover of the other sites: none; site: two bonded surface atoms)", "what_changes": "the reaction", "about": "These values are gathered from the members' own records, and the series may have further members that aren't given here. A pair of members is compared in the methods that have both. The methods disagree on it if two put it in opposite orders, each by more than any stated margin, and it's otherwise too close to tell if one is within that margin. Signs are counted likewise. A percentage is null where the mean size is within the margin. Agreement between methods doesn't show that they're right.", "quantities": [{"quantity": "the barrier from the lowest earlier minimum on the surface to the saddle, in eV", "methods_and_checks": ["Plane-wave PAW DFT on slabs in the DFT code, with no zero-point terms. A learned potential proposed the structures, r²SCAN+rVV10 converged them, and any other method is a single point on those. This sort of step hasn't been checked against measurements. Where 17 of our saddles' energies from the gas were set against experiments, mostly for small molecules on silicon and metals, r²SCAN+rVV10 was off by 0.38 eV on average (70% of their mean size), and too low in 16. On the same structures the error was 0.30 eV (55%) in rev-vdW-DF2, 0.28 eV (51%) in RPBE. RPBE has no dispersion term, so can put a state that dispersion binds, as it does a large adsorbed molecule, far too high. The methods' agreement is therefore also counted without it."], "members": [{"member": "AsH₂* + H* → AsH* + H₂(g), at two bonded surface atoms (Ga–AsH₂ and Sb–H)", "note": "Its own record lists a doubt.", "r²SCAN+rVV10": 1.35, "HSE06-D3(BJ)": 1.52, "rev-vdW-DF2": 1.15, "RPBE": 1.24}, {"member": "PH₂* + H* → PH* + H₂(g), at two bonded surface atoms (Ga–PH₂ and Sb–H)", "note": "Its own record lists a doubt.", "r²SCAN+rVV10": 1.35, "HSE06-D3(BJ)": 1.64, "rev-vdW-DF2": 1.13, "RPBE": 1.17}], "agreement": {"margin": 0.03, "all methods but RPBE": {"on_each_member's_sign": {"agree": 2, "disagree": 0}, "on_each_pair's_order": {"agree": 0, "disagree": 0, "too_close_to_tell": 1}}, "all methods": {"on_each_member's_sign": {"agree": 2, "disagree": 0}, "on_each_pair's_order": {"agree": 0, "disagree": 1}}, "HSE06-D3(BJ) against r²SCAN+rVV10": {"on_each_member's_sign": {"agree": 2, "disagree": 0}, "on_each_pair's_order": {"agree": 0, "disagree": 0, "too_close_to_tell": 1}, "mean_difference": 0.23, "mean_absolute_difference_as_percent_of_the_mean_size": 17.0, "mean_absolute_difference_in_changes_between_members_as_percent_of_their_mean_size": null}, "rev-vdW-DF2 against r²SCAN+rVV10": {"on_each_member's_sign": {"agree": 2, "disagree": 0}, "on_each_pair's_order": {"agree": 0, "disagree": 0, "too_close_to_tell": 1}, "mean_difference": -0.21, "mean_absolute_difference_as_percent_of_the_mean_size": 15.6, "mean_absolute_difference_in_changes_between_members_as_percent_of_their_mean_size": null}, "RPBE against r²SCAN+rVV10": {"on_each_member's_sign": {"agree": 2, "disagree": 0}, "on_each_pair's_order": {"agree": 0, "disagree": 0, "too_close_to_tell": 1}, "mean_difference": -0.145, "mean_absolute_difference_as_percent_of_the_mean_size": 10.7, "mean_absolute_difference_in_changes_between_members_as_percent_of_their_mean_size": null}}}, {"quantity": "the largest rise on the whole way from the reactants to the products, any desorption included, in eV", "methods_and_checks": ["Plane-wave PAW DFT on slabs in the DFT code, with no zero-point terms. A learned potential proposed the structures, r²SCAN+rVV10 converged them, and any other method is a single point on those. This sort of step hasn't been checked against measurements. Where 17 of our saddles' energies from the gas were set against experiments, mostly for small molecules on silicon and metals, r²SCAN+rVV10 was off by 0.38 eV on average (70% of their mean size), and too low in 16. On the same structures the error was 0.30 eV (55%) in rev-vdW-DF2, 0.28 eV (51%) in RPBE. RPBE has no dispersion term, so can put a state that dispersion binds, as it does a large adsorbed molecule, far too high. The methods' agreement is therefore also counted without it."], "members": [{"member": "AsH₂* + H* → AsH* + H₂(g), at two bonded surface atoms (Ga–AsH₂ and Sb–H)", "note": "Its own record lists a doubt.", "r²SCAN+rVV10": 1.35, "HSE06-D3(BJ)": 1.52, "rev-vdW-DF2": 1.15, "RPBE": 1.24}, {"member": "PH₂* + H* → PH* + H₂(g), at two bonded surface atoms (Ga–PH₂ and Sb–H)", "note": "Its own record lists a doubt.", "r²SCAN+rVV10": 1.35, "HSE06-D3(BJ)": 1.64, "rev-vdW-DF2": 1.13, "RPBE": 1.17}], "agreement": {"margin": 0.03, "all methods but RPBE": {"on_each_member's_sign": {"agree": 2, "disagree": 0}, "on_each_pair's_order": {"agree": 0, "disagree": 0, "too_close_to_tell": 1}}, "all methods": {"on_each_member's_sign": {"agree": 2, "disagree": 0}, "on_each_pair's_order": {"agree": 0, "disagree": 1}}, "HSE06-D3(BJ) against r²SCAN+rVV10": {"on_each_member's_sign": {"agree": 2, "disagree": 0}, "on_each_pair's_order": {"agree": 0, "disagree": 0, "too_close_to_tell": 1}, "mean_difference": 0.23, "mean_absolute_difference_as_percent_of_the_mean_size": 17.0, "mean_absolute_difference_in_changes_between_members_as_percent_of_their_mean_size": null}, "rev-vdW-DF2 against r²SCAN+rVV10": {"on_each_member's_sign": {"agree": 2, "disagree": 0}, "on_each_pair's_order": {"agree": 0, "disagree": 0, "too_close_to_tell": 1}, "mean_difference": -0.21, "mean_absolute_difference_as_percent_of_the_mean_size": 15.6, "mean_absolute_difference_in_changes_between_members_as_percent_of_their_mean_size": null}, "RPBE against r²SCAN+rVV10": {"on_each_member's_sign": {"agree": 2, "disagree": 0}, "on_each_pair's_order": {"agree": 0, "disagree": 0, "too_close_to_tell": 1}, "mean_difference": -0.145, "mean_absolute_difference_as_percent_of_the_mean_size": 10.7, "mean_absolute_difference_in_changes_between_members_as_percent_of_their_mean_size": null}}}, {"quantity": "the reaction energy, in eV", "methods_and_checks": ["Plane-wave PAW DFT on slabs in the DFT code, with no zero-point terms. A learned potential proposed the structures, r²SCAN+rVV10 converged them, and any other method is a single point on those. This sort of step hasn't been checked against measurements. Where 17 of our saddles' energies from the gas were set against experiments, mostly for small molecules on silicon and metals, r²SCAN+rVV10 was off by 0.38 eV on average (70% of their mean size), and too low in 16. On the same structures the error was 0.30 eV (55%) in rev-vdW-DF2, 0.28 eV (51%) in RPBE. RPBE has no dispersion term, so can put a state that dispersion binds, as it does a large adsorbed molecule, far too high. The methods' agreement is therefore also counted without it."], "members": [{"member": "AsH₂* + H* → AsH* + H₂(g), at two bonded surface atoms (Ga–AsH₂ and Sb–H)", "note": "Its own record lists a doubt.", "r²SCAN+rVV10": 0.25, "HSE06-D3(BJ)": 0.35, "rev-vdW-DF2": 0.1, "RPBE": 0.03}, {"member": "PH₂* + H* → PH* + H₂(g), at two bonded surface atoms (Ga–PH₂ and Sb–H)", "note": "Its own record lists a doubt.", "r²SCAN+rVV10": 0.47, "HSE06-D3(BJ)": 0.58, "rev-vdW-DF2": 0.33, "RPBE": 0.22}], "agreement": {"margin": 0.03, "all methods but RPBE": {"on_each_member's_sign": {"agree": 2, "disagree": 0}, "on_each_pair's_order": {"agree": 1, "disagree": 0}}, "all methods": {"on_each_member's_sign": {"agree": 1, "disagree": 0, "too_close_to_tell": 1}, "on_each_pair's_order": {"agree": 1, "disagree": 0}}, "HSE06-D3(BJ) against r²SCAN+rVV10": {"on_each_member's_sign": {"agree": 2, "disagree": 0}, "on_each_pair's_order": {"agree": 1, "disagree": 0}, "mean_difference": 0.105, "mean_absolute_difference_as_percent_of_the_mean_size": 29.2, "mean_absolute_difference_in_changes_between_members_as_percent_of_their_mean_size": 4.5}, "rev-vdW-DF2 against r²SCAN+rVV10": {"on_each_member's_sign": {"agree": 2, "disagree": 0}, "on_each_pair's_order": {"agree": 1, "disagree": 0}, "mean_difference": -0.145, "mean_absolute_difference_as_percent_of_the_mean_size": 40.3, "mean_absolute_difference_in_changes_between_members_as_percent_of_their_mean_size": 4.5}, "RPBE against r²SCAN+rVV10": {"on_each_member's_sign": {"agree": 1, "disagree": 0, "too_close_to_tell": 1}, "on_each_pair's_order": {"agree": 1, "disagree": 0}, "mean_difference": -0.235, "mean_absolute_difference_as_percent_of_the_mean_size": 65.3, "mean_absolute_difference_in_changes_between_members_as_percent_of_their_mean_size": 13.6}}}]}